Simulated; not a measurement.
{"what": "The passage of one Ga atom through monolayer GaSe with one Se vacancy in the upper face.", "series": ["Metals through monolayer GaSe with one Se vacancy in the upper face (the metal changes)", "Ga through openings in monolayer GaSe (the opening changes)", "Ga through sheets with one chalcogen vacancy in the upper face (the sheet changes)"], "method": "Plane-wave PAW DFT in our DFT code, with a smooth cutoff about 450 eV, Gaussian smearing of 0.01 eV, a dipole correction and a search for lower electronic states at each minimum and top. Structures, and every value that names no other method, are from r²SCAN+rVV10 on Γ alone, at its own lattice constant. The values of HSE06+rVV10, rev-vdW-DF2, RPBE are single points at those structures, and not their own minima or saddles. HSE06's rVV10 has our DFT code's own fitted damping. RPBE has no dispersion. Each value under energies includes the change that r²SCAN+rVV10 gave on a Γ-centred 3×3 k-mesh. The periodic cell is neutral, with one guest, and the sheet free-standing, with no substrate, metal film or field. Energies are static, with no zero-point or thermal terms, and with collinear spin and no spin–orbit coupling.", "search": "The learned potential PET-MAD-S 1.6 proposed the structures: it dropped the atom on up to ten spots of each face (or of one, where they're alike) and put it at 16 random places in the sheet, all within 2.8 Å of the defect's middle, and relaxed 2 ways through, of which 1 had its minima relaxed in DFT. The minima and tops given here were then relaxed in r²SCAN+rVV10, with every atom free and the cell fixed, the tops by a climbing elastic band. The atom was also dropped into the widest channel in r²SCAN+rVV10 itself. The path is the lowest over all those hops, which may be joined through copies by symmetry. Hops that looked far lower than the highest weren't climbed. No path was tried on which the atom stays behind in place of one of the sheet's, so a lower route may exist.", "lab_check": "The barriers are unchecked, as we found no measured one for a metal's passage through a known opening. Against related measurements, mostly on supported sheets or bulk crystals, r²SCAN+rVV10 missed two of our marks. Taking a top under the free atom's energy plus 0.3 eV as passable, it gave 4 of 5 reported outcomes (3 of them inferred with DFT's help), but not the only one that was blocked, Au at bilayer silica. For K on graphene it gave a binding 46% (0.46 eV) stronger, and a height just over 7% lower, than those on graphite, against marks of 25% and 7%. It met our marks on 6 bond lengths in graphene's holes (1.2% off on average; 4 are EXAFS fits of N-doped carbon powders) and on adatoms' sites and magnetism (5 of 6 right, but not Co's site).", "known_errors": "The search can miss a lower path or minimum. A second one, with other random starts and twice the effort, moved 5 of 58 random cases' barriers by over 0.1 eV: one down by 0.4 eV (53%), and four up by 8 to 14%. Another learned potential led DFT to a barrier over 0.1 eV lower in 2 of 27 (by 4 to 5%), and to such a deeper minimum in 1 of 28 (by 7% of its binding). Cells about twice as large moved 10 barriers by 0.05 eV on average (1.5% of their mean, but 45% of the smallest), and their binding energies by up to 7%, though the cases that depend most on the k-mesh weren't among them. In 4 cases VASP, on the same structures, differed by up to 0.02 eV in the barrier (at most 8%) and up to 0.13 eV in the binding energy (29% of that one).", "definitions": "A minimum counts if the guest has pulled none of the sheet's atoms from its place and lies within 3.6 Å of the defect's axis, or else only where no other was found. A landing is the lowest such one that an atom dropped from that side relaxed into, which can lie within the sheet, or at which the proposed paths stopped at over 2.9 Å from the middle on that side, if the way from there has the same top. A barrier is the path's top over that landing, so it leaves out the energy to get away again afterwards. The binding energy is the free atom's and the empty sheet's, less that of the deepest minimum that counts, which needn't lie on the path. A height is over the sheet's middle plane, as that lies about the atom. The solid metal is α-Ga. An atom is out of its place if it has lost over half of its bonds or, except at a landing, if the guest has taken its site. Such exchanges weren't searched for, and can lie much deeper.", "doubts": ["Some of these results are doubtful; see the notes after them."], "empty_sheet": {"cell": "Ga32Se31", "unstrained_lattice_constant_A": 3.751, "faces_are_alike": false, "widest_straight_channel_radius_to_the_nuclei_A": 2.03, "cell_moment_muB": {"r²SCAN+rVV10": 0.0, "HSE06+rVV10": 0.0, "rev-vdW-DF2": 0.0, "RPBE": 0.0}, "highest_filled_and_lowest_empty_level_from_the_upper_vacuum_eV": {"r²SCAN+rVV10": [-5.81, -3.96], "HSE06+rVV10": [-6.02, -3.8]}, "about": "This is the lowest form that was found from starts near the plain cut. One whose atoms have hopped to other sites could be lower.", "largest_move_as_the_opening_relaxed_A": 0.32}, "free_atom_moment_muB": {"r²SCAN+rVV10": 1.0, "HSE06+rVV10": 1.0, "rev-vdW-DF2": 1.0, "RPBE": 1.0}, "outcome": "A trap lies on the path, out of which the atom has to climb about 2.6 eV in r²SCAN+rVV10, more than the barrier from above.", "energies": {"barrier_from_above_eV": {"r²SCAN+rVV10": 2.4, "HSE06+rVV10": 2.4, "rev-vdW-DF2": 2.17, "RPBE": 2.24}, "barrier_from_below_eV": {"r²SCAN+rVV10": 2.05, "HSE06+rVV10": 2.1, "rev-vdW-DF2": 2.02, "RPBE": 2.12}, "binding_energy_eV": {"r²SCAN+rVV10": 2.67, "HSE06+rVV10": 2.56, "rev-vdW-DF2": 1.94, "RPBE": 1.31}, "top_over_the_free_atom_eV": {"r²SCAN+rVV10": 0.35, "HSE06+rVV10": 0.36, "rev-vdW-DF2": 0.31, "RPBE": 0.87}, "top_over_the_deepest_minimum_eV": {"r²SCAN+rVV10": 3.02, "HSE06+rVV10": 2.93, "rev-vdW-DF2": 2.25, "RPBE": 2.17}, "deepest_minimum_over_the_solid_metal_eV": {"r²SCAN+rVV10": 0.36}, "top_over_the_solid_metal_eV": {"r²SCAN+rVV10": 3.38}, "deepest_minimum_over_an_adatom_on_the_perfect_sheet_eV": {"r²SCAN+rVV10": -1.89, "HSE06+rVV10": -1.75, "rev-vdW-DF2": -1.0, "RPBE": -0.83}, "top_over_an_adatom_on_the_perfect_sheet_eV": {"r²SCAN+rVV10": 1.13, "HSE06+rVV10": 1.17, "rev-vdW-DF2": 1.25, "RPBE": 1.35}}, "agreement": {"barrier_from_above": "The 4 functionals span 0.23 eV (10% of r²SCAN+rVV10's value), and agree on the sign.", "binding_energy": "The 4 functionals span 1.36 eV (51% of r²SCAN+rVV10's value), and agree on the sign.", "top_over_the_free_atom": "The 4 functionals span 0.56 eV (160% of r²SCAN+rVV10's value), and agree on the sign."}, "landing_from_above": {"height_A": 3.44, "nearest_neighbours_A": {"Ga": [2.8, 2.99, 3.03]}, "guest_hirshfeld_moment_muB": 0.25, "guest_bader_charge_e": 0.27, "largest_move_of_a_sheet_atom_A": 0.28, "cell_moment_muB": {"r²SCAN+rVV10": 1.0, "HSE06+rVV10": 1.0, "rev-vdW-DF2": 1.0, "RPBE": 1.0}, "highest_filled_and_lowest_empty_level_from_the_upper_vacuum_eV": {"r²SCAN+rVV10": [-5.19, -4.42], "HSE06+rVV10": [-5.35, -4.3]}}, "landing_from_below": {"height_A": -4.39, "nearest_neighbours_A": {"Se": [2.82, 2.89, 2.92]}, "guest_hirshfeld_moment_muB": 0.01, "guest_bader_charge_e": 0.6, "largest_move_of_a_sheet_atom_A": 0.45, "cell_moment_muB": {"r²SCAN+rVV10": 1.0, "HSE06+rVV10": 1.0, "rev-vdW-DF2": 1.0, "RPBE": 1.0}, "highest_filled_and_lowest_empty_level_from_the_upper_vacuum_eV": {"r²SCAN+rVV10": [-4.93, -4.38], "HSE06+rVV10": [-5.07, -4.28]}}, "deepest_minimum": {"height_A": 1.56, "nearest_neighbours_A": {"Ga": [2.36, 2.41, 2.44]}, "guest_hirshfeld_moment_muB": 0.25, "guest_bader_charge_e": 0.08, "largest_move_of_a_sheet_atom_A": 0.52, "cell_moment_muB": {"r²SCAN+rVV10": 1.0, "HSE06+rVV10": 1.0, "rev-vdW-DF2": 1.0, "RPBE": 1.0}, "highest_filled_and_lowest_empty_level_from_the_upper_vacuum_eV": {"r²SCAN+rVV10": [-5.25, -4.78], "HSE06+rVV10": [-5.47, -4.7]}}, "top_of_the_path": {"height_A": -3.05, "nearest_neighbours_A": {"Se": [2.28], "Ga": [2.43]}, "guest_hirshfeld_moment_muB": 0.1, "guest_bader_charge_e": 0.52, "sheet_bonds_opened": ["Ga–Se from 2.46 to 4.26 Å"], "largest_move_of_a_sheet_atom_A": 1.41, "cell_moment_muB": {"r²SCAN+rVV10": 1.0, "HSE06+rVV10": 1.0, "rev-vdW-DF2": 1.0, "RPBE": 1.0}, "highest_filled_and_lowest_empty_level_from_the_upper_vacuum_eV": {"r²SCAN+rVV10": [-4.98, -4.68], "HSE06+rVV10": [-5.1, -4.56]}, "energy_of_bending_the_sheet_alone_eV": 3.09}, "path": {"about": "From above to below, in r²SCAN+rVV10, without the finer mesh. Energies count from the landing from above, and the images' include the smearing's entropy.", "steps": [{"minimum_eV": 0.0, "height_A": 3.44, "nearest_neighbours_A": {"Ga": [2.8, 2.99, 3.03]}}, {"hop": "not climbed, as it looked far lower than the highest"}, {"minimum_eV": -0.45, "height_A": 1.56, "nearest_neighbours_A": {"Ga": [2.36, 2.41, 2.44]}}, {"hop": "climbed", "top_eV": 1.77, "images_height_A": [1.56, 0.92, 0.61, 0.58, 0.1, -0.42, -1.31, -1.67, -1.33], "images_eV": [-0.45, -0.39, -0.42, 0.11, 0.82, 1.6, 1.77, 1.4, 1.02], "images_cell_moment_muB": [1.0, 1.0, 1.0, 1.0, 1.0, 1.0, 1.0, 1.0, 1.0]}, {"minimum_eV": 1.02, "height_A": -1.33, "nearest_neighbours_A": {"Se": [2.43, 2.5, 2.5], "Ga": [2.51]}}, {"hop": "climbed", "top_eV": 2.15, "images_height_A": [-1.33, -1.56, -1.53, -1.53, -2.22, -3.05, -3.8, -4.32, -4.39], "images_eV": [1.02, 1.09, 1.7, 1.78, 1.94, 2.15, 1.51, 0.76, 0.31], "images_cell_moment_muB": [1.0, 1.0, 1.0, 1.0, 1.0, 1.0, 1.0, 1.0, 1.0]}, {"minimum_eV": 0.31, "height_A": -4.39, "nearest_neighbours_A": {"Se": [2.82, 2.89, 2.92]}}], "crosses_this_far_from_the_axis_A": 0.4}, "structures": {"about": "Cartesian positions in Å, from r²SCAN+rVV10, of the guest and of 24 of the sheet's atoms about its way.", "cell": [[15.003, 0.0, 0.0], [-7.501, 12.993, 0.0], [0.0, 0.0, 19.0]], "empty": ["Ga -1.61 0.93 1.16", "Ga -1.81 1.04 -1.29", "Se 0.00 0.00 -2.59", "Se -1.82 3.13 2.33", "Se -1.87 3.25 -2.37", "Ga 0.00 -1.85 1.16", "Ga 0.00 -2.09 -1.29", "Se 1.80 -3.14 2.33", "Se 1.88 -3.25 -2.37", "Ga 1.61 0.93 1.16", "Ga 1.81 1.04 -1.29", "Se 3.62 0.01 2.33", "Se 3.75 -0.01 -2.37", "Ga 0.00 4.33 1.22", "Se 1.82 3.13 2.33", "Se 1.87 3.25 -2.37", "Ga 3.75 -2.16 1.22", "Ga 3.76 -2.17 -1.21", "Se -3.62 0.01 2.33", "Se -3.75 -0.01 -2.37", "Ga -3.75 -2.16 1.22", "Ga -3.76 -2.17 -1.21", "Se -1.80 -3.14 2.33", "Se -1.88 -3.25 -2.37"], "landing_from_above": ["Ga -0.04 -0.32 3.36", "Ga -1.42 1.12 1.13", "Ga -1.80 1.09 -1.29", "Se 0.00 -0.05 -2.53", "Se -1.82 3.25 2.35", "Se -1.86 3.28 -2.41", "Ga 0.00 -2.13 1.22", "Ga 0.00 -2.15 -1.25", "Se 1.86 -3.30 2.37", "Se 1.88 -3.28 -2.37", "Ga 1.43 1.11 1.13", "Ga 1.80 1.08 -1.29", "Se 3.45 0.03 2.31", "Se 3.73 0.00 -2.35", "Ga 0.00 4.43 1.21", "Se 1.82 3.25 2.35", "Se 1.85 3.28 -2.41", "Ga 3.69 -2.16 1.22", "Ga 3.73 -2.17 -1.21", "Se -3.44 0.02 2.30", "Se -3.73 0.00 -2.36", "Ga -3.69 -2.16 1.21", "Ga -3.73 -2.17 -1.21", "Se -1.86 -3.30 2.36", "Se -1.87 -3.28 -2.37"], "landing_from_below": ["Ga 0.03 -2.24 -4.32", "Ga -1.22 0.72 1.24", "Ga -1.79 1.02 -1.15", "Se 0.05 -0.07 -2.52", "Se -1.77 3.08 2.31", "Se -1.84 3.20 -2.32", "Ga -0.23 -1.84 1.34", "Ga -0.02 -2.13 -1.09", "Se 1.74 -3.11 2.32", "Se 1.85 -3.26 -2.32", "Ga 1.55 1.15 1.16", "Ga 1.92 1.11 -1.29", "Se 3.56 0.07 2.28", "Se 3.80 0.01 -2.45", "Ga 0.00 4.35 1.23", "Se 1.88 3.28 2.36", "Se 1.87 3.29 -2.45", "Ga 3.66 -2.10 1.20", "Ga 3.78 -2.12 -1.23", "Se -3.58 0.00 2.32", "Se -3.72 0.00 -2.33", "Ga -3.78 -2.17 1.27", "Ga -3.80 -2.16 -1.17", "Se -1.93 -3.28 2.42", "Se -1.88 -3.25 -2.35"], "deepest_minimum": ["Ga -0.01 -0.06 1.67", "Ga -1.99 1.27 1.24", "Ga -1.94 1.12 -1.20", "Se -0.01 -0.06 -2.20", "Se -1.90 3.36 2.44", "Se -1.86 3.26 -2.40", "Ga 0.02 -2.37 1.22", "Ga 0.00 -2.37 -1.21", "Se 1.92 -3.33 2.42", "Se 1.91 -3.28 -2.46", "Ga 2.00 1.25 1.24", "Ga 1.91 1.10 -1.21", "Se 3.75 0.00 2.41", "Se 3.75 -0.01 -2.38", "Ga 0.00 4.36 1.24", "Se 1.90 3.34 2.44", "Se 1.86 3.25 -2.39", "Ga 3.71 -2.17 1.22", "Ga 3.72 -2.18 -1.22", "Se -3.75 0.01 2.40", "Se -3.76 -0.01 -2.39", "Ga -3.70 -2.15 1.21", "Ga -3.72 -2.17 -1.23", "Se -1.90 -3.32 2.41", "Se -1.91 -3.29 -2.46"], "top_of_the_path": ["Ga -0.05 -1.09 -3.19", "Ga -1.20 0.70 1.05", "Ga -1.72 1.14 -1.36", "Se 0.06 1.18 -3.36", "Se -1.76 3.05 2.23", "Se -1.92 3.41 -2.28", "Ga -0.23 -1.91 1.23", "Ga -0.03 -2.50 -1.21", "Se 1.72 -3.15 2.30", "Se 1.94 -3.47 -2.36", "Ga 1.51 1.13 1.01", "Ga 1.83 1.27 -1.48", "Se 3.49 0.07 2.18", "Se 3.71 -0.03 -2.45", "Ga 0.00 4.39 1.24", "Se 1.85 3.22 2.32", "Se 1.96 3.52 -2.40", "Ga 3.65 -2.15 1.18", "Ga 3.72 -2.19 -1.23", "Se -3.48 0.00 2.22", "Se -3.65 -0.06 -2.38", "Ga -3.75 -2.21 1.26", "Ga -3.74 -2.23 -1.17", "Se -1.91 -3.29 2.44", "Se -1.98 -3.49 -2.35"]}, "notes_on_the_results": {"doubts": ["The finer k-mesh moved r²SCAN+rVV10's binding energy from 2.32 to 2.67 eV, so it probably depends on the cell's size too.", "The finer k-mesh moved r²SCAN+rVV10's barrier from 2.15 to 2.40 eV, so it probably depends on the cell's size too."]}, "run_times": ["relaxation with r²SCAN+rVV10 in our DFT code (4 atoms): 10 s on 8 vCPUs (AMD EPYC).", "starting structures, relaxed by the learned potential PET-MAD-S 1.6 (63 atoms): 33 s on 4 vCPUs (AMD EPYC).", "r²SCAN+rVV10 relaxations in our DFT code, with searches for lower electronic states, 22 runs (63 to 64 atoms): 45 to 643 s each on 16 vCPUs (AMD EPYC, Intel Xeon).", "a search for resting places and paths, by the learned potential PET-MAD-S 1.6 (64 atoms): 1,178 s on 8 vCPUs (AMD EPYC).", "r²SCAN+rVV10 climbing elastic band in our DFT code, with a search for lower electronic states at its top, 2 runs (64 atoms): 974 to 1,084 s each on 16 vCPUs (AMD EPYC).", "single points in our DFT code, with searches for lower electronic states, by r²SCAN+rVV10, rev-vdW-DF2, RPBE, 6 runs (1 to 64 atoms): 216 to 800 s each on 16 vCPUs (AMD EPYC, Intel Xeon).", "HSE06+rVV10 single point in our DFT code, started from r²SCAN+rVV10's, with searches for lower electronic states, 4 runs (64 atoms): 30 to 50 s each on one H100.", "single points in our DFT code, with searches for lower electronic states, by r²SCAN+rVV10 (63 atoms): 113 s on 16 vCPUs (Intel Xeon).", "HSE06+rVV10 single point in our DFT code, started from r²SCAN+rVV10's, with searches for lower electronic states, 2 runs (1 to 63 atoms): 31 to 32 s each on one H200.", "r²SCAN+rVV10 relaxation of the solid metal in our DFT code (4 atoms): 25 s on 8 vCPUs (AMD EPYC)."]}